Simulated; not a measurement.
{"material": "amorphous Ge₄₀Sb₁₄Te₄₆", "nominal_atomic_percent": {"Ge": 40.0, "Sb": 14.0, "Te": 46.0}, "how_its_cells_were_made": "A learned potential (a NEP) cooled 6 melts of about 100 atoms (starting temperature 1200 K) at 0.7 K/ps, under 0.3 GPa, and another, PET-MAD, annealed them. VASP, in r²SCAN+rVV10 without spin, then relaxed each glass's atoms and volume at 0 K. The melts were cooled under a load, which was chosen to bring six trial glasses near their measured densities. So fast a quench leaves more disorder than a real glass has, and the composition may really crystallise or unmix.", "cell": "Number 6 of 6. One cell's values scatter about the glass's.", "atoms_in_the_cell": {"Ge": 40, "Sb": 14, "Te": 46}, "structure": {"method": "A learned potential's quench, last relaxed in r²SCAN+rVV10 by our DFT code.", "cubic_cell_side_angstrom": 14.62, "positions_angstrom": {"Ge": [[11.66, 12.33, 14.52], [7.82, 4.74, 11.06], [11.8, 2.69, 6.38], [0.43, 6.13, 3.59], [3.99, 0.49, 3.2], [1.59, 5.57, 1.43], [14.01, 9.68, 12.38], [6.28, 14.53, 8.47], [5.91, 14.04, 10.86], [14.57, 1.49, 12.68], [4.37, 7.65, 9.63], [4.15, 12.34, 6.24], [7.12, 12.13, 14.42], [9.48, 7.77, 12.7], [12.46, 13.64, 3.61], [6.85, 2.21, 9.15], [9.47, 11.1, 14.5], [1.03, 4.0, 6.77], [9.32, 8.84, 5.19], [6.57, 4.76, 13.29], [4.08, 14.54, 7.27], [6.42, 12.19, 5.27], [7.02, 9.82, 4.86], [4.2, 12.73, 12.0], [13.8, 2.7, 3.6], [1.19, 6.88, 14.07], [13.38, 1.44, 0.22], [12.97, 6.85, 4.94], [13.08, 11.99, 12.46], [8.91, 6.37, 5.3], [9.14, 6.69, 1.44], [6.3, 14.28, 3.85], [6.92, 4.64, 8.67], [10.83, 12.45, 6.81], [1.33, 7.47, 7.64], [6.34, 10.89, 9.78], [9.54, 9.27, 1.59], [3.45, 7.95, 13.55], [11.02, 9.92, 3.51], [3.53, 8.73, 3.29]], "Sb": [[7.99, 3.04, 3.12], [14.48, 5.19, 12.51], [0.04, 9.77, 8.39], [12.98, 9.66, 5.98], [2.13, 12.34, 10.25], [6.44, 1.12, 14.27], [11.21, 4.43, 13.18], [13.0, 8.34, 10.27], [1.99, 3.25, 12.76], [0.89, 6.89, 10.38], [3.95, 11.17, 2.25], [2.16, 2.99, 1.0], [13.12, 14.58, 9.07], [14.39, 8.96, 0.36]], "Te": [[4.22, 5.94, 11.76], [9.1, 2.52, 10.43], [6.91, 8.33, 9.07], [2.34, 12.31, 4.37], [7.23, 7.33, 13.93], [13.73, 5.74, 7.4], [11.39, 7.09, 14.42], [0.17, 0.5, 2.24], [10.55, 9.3, 7.46], [0.54, 13.57, 12.76], [9.21, 4.71, 7.31], [9.95, 12.35, 4.18], [4.02, 6.58, 1.89], [13.08, 11.5, 1.94], [14.44, 1.72, 6.21], [12.97, 3.92, 0.88], [12.93, 2.23, 10.81], [2.03, 10.78, 0.22], [3.77, 1.8, 5.56], [10.94, 5.54, 3.79], [8.03, 13.85, 12.41], [8.9, 3.71, 14.6], [1.97, 9.32, 11.56], [6.96, 9.73, 2.24], [7.77, 12.61, 7.48], [9.95, 6.23, 10.7], [2.72, 3.8, 8.8], [5.19, 2.74, 1.95], [5.11, 1.93, 11.15], [4.6, 5.64, 7.7], [4.82, 8.51, 5.56], [13.5, 12.68, 5.97], [5.35, 10.41, 12.33], [11.66, 12.52, 10.34], [11.3, 1.65, 3.92], [3.97, 14.19, 14.19], [2.42, 4.92, 4.79], [3.82, 10.81, 8.38], [0.98, 8.72, 3.85], [10.71, 0.57, 7.7], [11.08, 0.26, 0.07], [2.11, 0.21, 8.94], [7.87, 14.15, 1.68], [9.7, 10.2, 12.0], [6.9, 5.56, 3.86], [7.71, 1.29, 5.35]]}}, "density": {"method": "The volume that VASP's r²SCAN+rVV10 gave after the learned potential's quench.", "known_error": "It was about 4% under the measured density in 32 chalcogenide glasses and films.", "g_per_cm3": 5.57}, "thermal_conductivity": {"method": "Calculated by the harmonic theory of Allen and Feldman, in r²SCAN+rVV10 without spin, by our plane-wave PAW DFT code. That relaxed the cell's atoms again at its volume, to 0.003 eV/Å, and found its force constants by perturbation theory, at 300 eV and Γ. They were interpolated to 4×4×4 wavevectors. The long-ranged forces of the Born charges are left out in this cell, where the filled and empty levels at that k-point, which may be a defect's, lie within 0.5 eV, and the levels there are smeared by 0.05 eV. A mode's diffusivity sums its couplings to the others by the heat flux, and we gave that sum's delta function a Gaussian's standard deviation of 0.32 meV, which is four spacings of the lower half of the modes. The modes have Bose–Einstein statistics, and the structure is frozen at every temperature. Anharmonicity, the long free paths of sound waves, any electrons' heat and a film's interfaces are left out.", "known_error": "It usually reads low, and it failed its check on changes. For about 35 chalcogenide glasses and films at room temperature, it gave a median of about 0.75 of the measured value, and 0.6 to 1.15 for eight in ten. Most bulk selenides read about 0.7, as did Ge₂Sb₂Te₅, the best-measured film, while one laboratory's films and two Te-rich glasses mostly read high. It followed the changes among bulk Ge–Ga–Se glasses, but among like tellurides it did worse than assuming none. Other temperatures are unchecked, and many such glasses soften or crystallise below 600 K.", "at_300_k_w_per_m_k": 0.155, "along_x_y_and_z_at_300_k_w_per_m_k": [0.133, 0.164, 0.167], "by_temperature_w_per_m_k": {"100 K": 0.144, "150 K": 0.15, "200 K": 0.153, "250 K": 0.154, "300 K": 0.155, "400 K": 0.155, "500 K": 0.156, "600 K": 0.156}}, "run_times": ["r²SCAN+rVV10 relaxation, perturbation theory and Allen–Feldman sums in our DFT code (100 atoms): 951 s on 16 vCPUs (AMD EPYC)."]}